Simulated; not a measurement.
{"formula": "Li2MnSbSe4", "space_group": "P2/m", "property": "plasma frequency and Fermi velocity", "method": {"name": "r²SCAN", "program": "The DFT code and BoltzTraP2 26.3.1", "known_error": "In our tests on 28 metals, its plasma frequencies missed the measured ones by 13% in the median and were mostly too high, most of all in the magnets Fe and FeSn, at 1.7 and 2.6 times the measured."}, "notes": ["BoltzTraP2 interpolated the bands from 326 irreducible k-points. The sums over the Fermi surface are at 300 K, without spin–orbit coupling. The plasma frequency is Drude's, unscreened. All electrons are taken to have one mean free path λ, which isn't calculated. Correlations that make electrons heavier are left out.", "These are the figures of the magnetic order that is given, and can change much with that order.", "The remaining notes are on the crystal's structure and ground state.", "A non-collinear magnetic order, of which none was calculated, may be lower.", "Without a U, r²SCAN can turn an insulating sulfide or selenide with moments into a metal, as r²SCAN did GaV₄S₈ in our tests, though most such metals had no gap in HSE06 either.", "r²SCAN can give a metal moments that are too large, or that the real one lacks, and can choose the wrong order."], "structure": {"cell": {"a": 6.787, "b": 3.852, "c": 6.858, "beta": 109.87}, "sites": [["Li", "1a", 0, 0, 0], ["Li", "1e", 0.5, 0.5, 0], ["Mn", "1f", 0, 0.5, 0.5], ["Sb", "1g", 0.5, 0, 0.5], ["Se", "2m", 0.2314, 0, 0.7321], ["Se", "2n", 0.2413, 0.5, 0.2424]], "relaxed_in": "r²SCAN", "starting_structure": "a calculated one from the Alexandria database"}, "values": {"plasma_frequency_eV": 2.19, "rms_fermi_velocity_1e5_m_per_s": 3.02, "resistivity_times_mean_free_path_1e-16_ohm_m2": 32.5, "lowest_plasma_frequency_eV": 1.73, "highest_plasma_frequency_eV": 2.51, "resistivity_times_mean_free_path_along_best_axis_1e-16_ohm_m2": 25.3, "resistivity_times_mean_free_path_along_worst_axis_1e-16_ohm_m2": 50.7, "spin_polarisation_of_current_percent": 40}, "ground_state": {"method": "r²SCAN", "program": "dft", "energy_above_hull_meV_per_atom": 33, "magnetic_order": "ferromagnetic"}, "notes_on_the_results": {"notes": ["The plasma frequency is 2.51 eV at 14° from [101], 2.27 along b and 1.73 at 14° from [10−1], with a root mean square of 2.19.", "The resistivity times λ is 25.3 × 10⁻¹⁶ Ω m² at 13° from [101], 30.4 along b and 50.7 at 12° from [10−1], with a harmonic mean of 32.5.", "The mean plasma frequency is 1.83 eV for the majority spin and 1.20 eV for the minority spin, which add in squares. In these sums the two spins have 0.32 and 0.10 states per eV and atom, with root-mean-square velocities of 2.91 and 3.36 × 10⁵ m/s. With one relaxation time, the current's spin polarisation is 40%, in favour of the majority spin."]}, "run_times": {"this_property": ["r²SCAN single point with band energies, 3 runs (8 atoms, 640 k-points, spin-polarised): from 27 s (bands at 126 k-points) to 59 s (bands at 320 k-points) on 16 vCPUs (Intel Xeon), summing to 2.0 min.", "BoltzTraP2, band interpolation and Boltzmann transport, 2 runs (8 atoms, 4 bands): 3 s (126 irreducible k-points) and 3 s (326 irreducible k-points) on 4 vCPUs (Intel Xeon).", "Together these used 33 vCPU-minutes."]}}